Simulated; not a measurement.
{"formula": "Zn2CoO4", "space_group": "P4_122", "property": "infrared spectrum", "method": {"name": "r²SCAN+U (U = 2.3 eV on Co), from the harmonic vibrations at Γ and the Born charges, with those charges from Berry phases, and with the electronic permittivity in HSE06", "program": "dft", "known_error": "In our tests of r²SCAN on 200 measured infrared and Raman lines of 41 crystals, half of the frequencies were within 1.6% and nine in ten within 7%, soft ones worst, but no intensity was compared with a measurement; none of those tests was on a magnet."}, "notes": ["In our tests HSE06's electronic permittivity was 5% below the measured one in MnO, and 7 to 25% below PBEsol+U's in four oxides.", "By symmetry, the optical modes are 9A1 + 10B1 + 11B2, seen in Raman spectra alone; 11A2, seen in infrared spectra alone; and 20E, seen in both Raman and infrared spectra.", "Only a few kinds of bond are examined in naming a mode's motion, so it may also stretch others.", "The lines are at their harmonic, transverse frequencies. Stability away from Γ wasn't calculated. Intensities are areas, averaged over directions and for a mole of the formula as it's written. A relative one has the largest as 100, and is null where symmetry forbids the line. Brackets give the direction of the field that is absorbed. Only the main shares of the kinetic energy are given.", "The remaining notes are on the crystal's structure and ground state.", "In our tests on oxides, the gap in r²SCAN with a U missed measured ones by 0.5 eV on average, and was about as often too wide as too narrow.", "r²SCAN+U can choose the wrong magnetic order, or give one to a crystal that really has none."], "values": {"infrared_active_lines": 31, "strongest_line_cm-1": 544, "its_intensity_km_per_mol": 1100, "total_intensity_km_per_mol": 4228, "highest_polar_longitudinal_frequency_cm-1": 687, "lines": [{"frequency_cm-1": 103, "symmetry": "B1", "relative_intensity": null, "raman_active": true, "kinetic_energy": "Zn 93%"}, {"frequency_cm-1": 115, "symmetry": "A1", "relative_intensity": null, "raman_active": true, "kinetic_energy": "Zn 83%"}, {"frequency_cm-1": 119, "symmetry": "A2 (∥ c)", "relative_intensity": 0, "raman_active": false, "kinetic_energy": "Zn 66%, Co 17%, O 17%"}, {"frequency_cm-1": 120, "symmetry": "B2", "relative_intensity": null, "raman_active": true, "kinetic_energy": "Zn 74%, O 15%"}, {"frequency_cm-1": 125, "symmetry": "E (⊥ c)", "relative_intensity": 0, "raman_active": true, "kinetic_energy": "Zn 91%"}, {"frequency_cm-1": 145, "symmetry": "B1", "relative_intensity": null, "raman_active": true, "kinetic_energy": "Zn 61%, Co 27%"}, {"frequency_cm-1": 152, "symmetry": "A2 (∥ c)", "relative_intensity": 0, "raman_active": false, "kinetic_energy": "Zn 86%"}, {"frequency_cm-1": 156, "symmetry": "E (⊥ c)", "relative_intensity": 3, "raman_active": true, "kinetic_energy": "Zn 84%"}, {"frequency_cm-1": 159, "symmetry": "B2", "relative_intensity": null, "raman_active": true, "kinetic_energy": "Zn 90%"}, {"frequency_cm-1": 164, "symmetry": "A2 (∥ c)", "relative_intensity": 0, "raman_active": false, "kinetic_energy": "Zn 78%"}, {"frequency_cm-1": 166, "symmetry": "E (⊥ c)", "relative_intensity": 0, "raman_active": true, "kinetic_energy": "Zn 85%"}, {"frequency_cm-1": 167, "symmetry": "B1", "relative_intensity": null, "raman_active": true, "kinetic_energy": "Zn 90%"}, {"frequency_cm-1": 175, "symmetry": "E (⊥ c)", "relative_intensity": 0, "raman_active": true, "kinetic_energy": "Zn 89%"}, {"frequency_cm-1": 187, "symmetry": "E (⊥ c)", "relative_intensity": 2, "raman_active": true, "kinetic_energy": "Zn 85%"}, {"frequency_cm-1": 191, "symmetry": "B2", "relative_intensity": null, "raman_active": true, "kinetic_energy": "Zn 67%, Co 17%, O 16%"}, {"frequency_cm-1": 191, "symmetry": "A1", "relative_intensity": null, "raman_active": true, "kinetic_energy": "Zn 87%"}, {"frequency_cm-1": 212, "symmetry": "A2 (∥ c)", "relative_intensity": 10, "raman_active": false, "kinetic_energy": "Zn 39%, O 31%, Co 30%"}, {"frequency_cm-1": 236, "symmetry": "E (⊥ c)", "relative_intensity": 4, "raman_active": true, "kinetic_energy": "Co 43%, O 40%, Zn 16%"}, {"frequency_cm-1": 265, "symmetry": "A2 (∥ c)", "relative_intensity": 0, "raman_active": false, "kinetic_energy": "O 77%, Zn 17%", "motion": "stretches Zn–O"}, {"frequency_cm-1": 272, "symmetry": "B1", "relative_intensity": null, "raman_active": true, "kinetic_energy": "Zn 40%, Co 38%, O 22%"}, {"frequency_cm-1": 286, "symmetry": "B2", "relative_intensity": null, "raman_active": true, "kinetic_energy": "Co 47%, Zn 31%, O 23%"}, {"frequency_cm-1": 289, "symmetry": "E (⊥ c)", "relative_intensity": 35, "raman_active": true, "kinetic_energy": "Zn 49%, Co 36%, O 15%"}, {"frequency_cm-1": 293, "symmetry": "A1", "relative_intensity": null, "raman_active": true, "kinetic_energy": "Co 54%, Zn 25%, O 22%"}, {"frequency_cm-1": 293, "symmetry": "A2 (∥ c)", "relative_intensity": 6, "raman_active": false, "kinetic_energy": "Zn 43%, O 31%, Co 26%"}, {"frequency_cm-1": 304, "symmetry": "E (⊥ c)", "relative_intensity": 4, "raman_active": true, "kinetic_energy": "O 79%", "motion": "stretches Zn–O"}, {"frequency_cm-1": 318, "symmetry": "B2", "relative_intensity": null, "raman_active": true, "kinetic_energy": "O 90%", "motion": "stretches Zn–O"}, {"frequency_cm-1": 322, "symmetry": "A1", "relative_intensity": null, "raman_active": true, "kinetic_energy": "O 99%", "motion": "stretches Zn–O"}, {"frequency_cm-1": 333, "symmetry": "E (⊥ c)", "relative_intensity": 3, "raman_active": true, "kinetic_energy": "O 52%, Co 36%"}, {"frequency_cm-1": 355, "symmetry": "B1", "relative_intensity": null, "raman_active": true, "kinetic_energy": "O 88%", "motion": "stretches Zn–O"}, {"frequency_cm-1": 360, "symmetry": "E (⊥ c)", "relative_intensity": 5, "raman_active": true, "kinetic_energy": "O 81%", "motion": "stretches Zn–O"}, {"frequency_cm-1": 363, "symmetry": "B2", "relative_intensity": null, "raman_active": true, "kinetic_energy": "O 52%, Co 27%, Zn 21%"}, {"frequency_cm-1": 396, "symmetry": "A2 (∥ c)", "relative_intensity": 7, "raman_active": false, "kinetic_energy": "O 88%", "motion": "stretches Zn–O"}, {"frequency_cm-1": 397, "symmetry": "E (⊥ c)", "relative_intensity": 0, "raman_active": true, "kinetic_energy": "O 80%, Co 15%", "motion": "stretches Zn–O"}, {"frequency_cm-1": 398, "symmetry": "B2", "relative_intensity": null, "raman_active": true, "kinetic_energy": "O 65%, Co 32%", "motion": "stretches Zn–O"}, {"frequency_cm-1": 429, "symmetry": "A2 (∥ c)", "relative_intensity": 1, "raman_active": false, "kinetic_energy": "O 76%, Co 18%", "motion": "stretches Zn–O"}, {"frequency_cm-1": 437, "symmetry": "E (⊥ c)", "relative_intensity": 75, "raman_active": true, "kinetic_energy": "O 79%, Co 18%", "motion": "stretches Zn–O"}, {"frequency_cm-1": 449, "symmetry": "B1", "relative_intensity": null, "raman_active": true, "kinetic_energy": "O 94%", "motion": "stretches Zn–O"}, {"frequency_cm-1": 449, "symmetry": "A1", "relative_intensity": null, "raman_active": true, "kinetic_energy": "O 84%"}, {"frequency_cm-1": 451, "symmetry": "E (⊥ c)", "relative_intensity": 0, "raman_active": true, "kinetic_energy": "O 89%", "motion": "stretches Zn–O and Co–O"}, {"frequency_cm-1": 488, "symmetry": "E (⊥ c)", "relative_intensity": 1, "raman_active": true, "kinetic_energy": "O 95%", "motion": "stretches Co–O and Zn–O"}, {"frequency_cm-1": 491, "symmetry": "B1", "relative_intensity": null, "raman_active": true, "kinetic_energy": "O 97%", "motion": "stretches Zn–O and Co–O"}, {"frequency_cm-1": 502, "symmetry": "B2", "relative_intensity": null, "raman_active": true, "kinetic_energy": "O 87%", "motion": "stretches Co–O"}, {"frequency_cm-1": 504, "symmetry": "E (⊥ c)", "relative_intensity": 6, "raman_active": true, "kinetic_energy": "O 92%", "motion": "stretches Co–O"}, {"frequency_cm-1": 508, "symmetry": "A1", "relative_intensity": null, "raman_active": true, "kinetic_energy": "O 100%", "motion": "stretches Co–O and Zn–O"}, {"frequency_cm-1": 514, "symmetry": "A2 (∥ c)", "relative_intensity": 19, "raman_active": false, "kinetic_energy": "O 87%", "motion": "stretches Zn–O"}, {"frequency_cm-1": 521, "symmetry": "B2", "relative_intensity": null, "raman_active": true, "kinetic_energy": "O 54%, Co 45%", "motion": "stretches Co–O and Zn–O"}, {"frequency_cm-1": 531, "symmetry": "B1", "relative_intensity": null, "raman_active": true, "kinetic_energy": "O 91%", "motion": "stretches Co–O and Zn–O"}, {"frequency_cm-1": 544, "symmetry": "E (⊥ c)", "relative_intensity": 100, "raman_active": true, "kinetic_energy": "O 77%, Co 21%", "motion": "stretches Co–O"}, {"frequency_cm-1": 544, "symmetry": "A1", "relative_intensity": null, "raman_active": true, "kinetic_energy": "O 98%", "motion": "stretches Zn–O"}, {"frequency_cm-1": 562, "symmetry": "A2 (∥ c)", "relative_intensity": 27, "raman_active": false, "kinetic_energy": "O 71%, Co 28%", "motion": "stretches Co–O"}, {"frequency_cm-1": 567, "symmetry": "B2", "relative_intensity": null, "raman_active": true, "kinetic_energy": "O 93%", "motion": "stretches Zn–O and Co–O"}, {"frequency_cm-1": 576, "symmetry": "B1", "relative_intensity": null, "raman_active": true, "kinetic_energy": "O 87%", "motion": "stretches Zn–O and Co–O"}, {"frequency_cm-1": 576, "symmetry": "E (⊥ c)", "relative_intensity": 31, "raman_active": true, "kinetic_energy": "O 95%", "motion": "stretches Zn–O"}, {"frequency_cm-1": 589, "symmetry": "A1", "relative_intensity": null, "raman_active": true, "kinetic_energy": "O 86%", "motion": "stretches Co–O"}, {"frequency_cm-1": 590, "symmetry": "B1", "relative_intensity": null, "raman_active": true, "kinetic_energy": "O 95%", "motion": "stretches Co–O"}, {"frequency_cm-1": 611, "symmetry": "E (⊥ c)", "relative_intensity": 0, "raman_active": true, "kinetic_energy": "O 81%, Co 18%", "motion": "stretches Co–O"}, {"frequency_cm-1": 628, "symmetry": "A2 (∥ c)", "relative_intensity": 21, "raman_active": false, "kinetic_energy": "O 76%, Co 22%", "motion": "stretches Co–O and Zn–O"}, {"frequency_cm-1": 635, "symmetry": "E (⊥ c)", "relative_intensity": 6, "raman_active": true, "kinetic_energy": "O 93%", "motion": "stretches Zn–O and Co–O"}, {"frequency_cm-1": 645, "symmetry": "E (⊥ c)", "relative_intensity": 11, "raman_active": true, "kinetic_energy": "O 88%", "motion": "stretches Zn–O and Co–O"}, {"frequency_cm-1": 659, "symmetry": "B2", "relative_intensity": null, "raman_active": true, "kinetic_energy": "O 96%", "motion": "stretches Zn–O and Co–O"}, {"frequency_cm-1": 673, "symmetry": "A1", "relative_intensity": null, "raman_active": true, "kinetic_energy": "O 100%", "motion": "stretches Zn–O"}]}, "structure": {"cell": {"a": 5.862, "c": 8.211}, "sites": [["Zn", "4a", 0, 0.25, 0], ["Zn", "4c", 0.2505, 0.2505, 0.375], ["Co", "4b", 0.5, 0.2574, 0], ["O", "8d", 0.033, 0.2735, 0.7498], ["O", "8d", 0.2718, 0.4824, 0.9813]], "relaxed_in": "r²SCAN+U (U = 2.3 eV on Co)", "starting_structure": "a calculated one from the Alexandria database"}, "ground_state": {"method": "r²SCAN+U", "program": "dft", "energy_above_hull_meV_per_atom": 79, "magnetic_order": "antiferromagnetic"}, "notes_on_the_results": {"notes": ["The Born charges, as means over directions and each element's atoms, are 2.42 for Zn, 2.99 for Co and −1.96 for O. A line's dipole needn't follow from the mean Born charges, since their principal values run from 1.41 to 3.66 for Zn, from 1.71 to 3.97 for Co and from −3.21 to −1.05 for O."]}, "run_times": {"this_property": ["r²SCAN+U finite-difference Γ-point phonons with their ground state (28 atoms, 96 k-points, spin-polarised): 55 min on 16 vCPUs (Intel Xeon).", "r²SCAN+U single point with Berry-phase polarisation, 22 runs (28 atoms, 245 k-points, spin-polarised): 1.7 to 6.7 min each on 16 vCPUs (Intel Xeon), summing to 92 min.", "HSE06 single point (28 atoms, 36 k-points, spin-polarised): 22 min on 16 vCPUs (Intel Xeon).", "HSE06 DFPT permittivity and Born charges with their ground state (28 atoms, 36 k-points, further k-points of its own for the field's response, spin-polarised): 13 min on 32 vCPUs (Intel Xeon).", "Together these used 52 vCPU-hours."]}}